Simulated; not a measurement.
{"formula": "Y4C7", "space_group": "P2_1/c", "property": "spin–orbit splittings at the band edges", "method": {"name": "r²SCAN with spin–orbit coupling", "program": "dft", "known_error": "In our tests on 11 semiconductors with no atom heavier than tellurium, r²SCAN's split-off energies were typically 5% under the measured ones (in Carrier and Wei, arXiv:cond-mat/0403409), while its gaps are usually too narrow, and its spin splittings have had only one test against measurement (Sakano et al., arXiv:1205.3005)."}, "notes": ["The bands, and so the gap, were made self-consistent with spin–orbit coupling, with no atom moved.", "The crystal has an inversion, which with time reversal keeps every level twofold, so no band's spins are split.", "Coordinates of k are in the reciprocal axes of the conventional cell.", "The remaining notes are on the crystal's structure and ground state.", "In an intermetallic compound, boride, carbide or silicide of a transition metal, the gap in r²SCAN can be too wide as well as too narrow."], "values": {"r²SCAN_gap_without_the_coupling_eV": 0.84, "r²SCAN_gap_with_the_coupling_eV": 0.84, "valence_top_at": "Γ", "conduction_bottom_at": "near k = (0.04, 0, 0.29)", "valence_spin_splitting_meV": 0, "valence_spin_splitting_coefficient_α_eV_Å": 0, "conduction_spin_splitting_meV": 0, "conduction_spin_splitting_coefficient_α_eV_Å": 0}, "structure": {"cell": {"a": 3.708, "b": 12.607, "c": 13.778, "beta": 98.74}, "sites": [["Y", "4e", 0.1247, 0.0392, 0.3817], ["Y", "4e", 0.1326, 0.1959, 0.7896], ["Y", "4e", 0.2642, 0.7373, 0.4924], ["Y", "4e", 0.3008, 0.015, 0.1077], ["C", "4e", 0.1674, 0.6405, 0.3243], ["C", "4e", 0.2084, 0.1169, 0.95], ["C", "4e", 0.2456, 0.1101, 0.5484], ["C", "4e", 0.3033, 0.6515, 0.243], ["C", "4e", 0.3749, 0.671, 0.1521], ["C", "4e", 0.4099, 0.5837, 0.7714], ["C", "4e", 0.4147, 0.1043, 0.6396]], "relaxed_in": "r²SCAN", "starting_structure": "a calculated one from the Materials Project"}, "ground_state": {"method": "r²SCAN", "program": "dft", "energy_above_hull_meV_per_atom": 0, "magnetic_order": "none"}, "notes_on_the_results": {"notes": ["Without the coupling, neither edge is a threefold level that lies clear of the other bands, so no split-off energy is given."]}, "run_times": {"this_property": ["r²SCAN+SOC single point with band energies (44 atoms, 28 k-points, with a search for the band edges over many further k-points): 47 s on 16 vCPUs (AMD EPYC)."]}}